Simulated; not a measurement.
{"formula": "Sr3Fe3SbSi2O14", "space_group": "P321", "property": "effective masses", "method": {"name": "r²SCAN+U without spin–orbit coupling or phonons, as the bare bands' conductivity masses, averaged over each edge's carriers at 300 K", "program": "The DFT code and BoltzTraP2 26.3.1"}, "notes": ["A carrier's mass is the harmonic mean over directions.", "The distance to the next band is the least at one k-point, among the states within 0.1 eV of the edge.", "The masses are averaged over magnetic domains.", "A density-of-states mass is that of one band with both spins which would hold as many carriers.", "The moments are held in their order, which a real crystal may have lost at 300 K. Another order, even of nearly the same energy, can halve or double a heavy mass.", "Values are capped at 50 mₑ. A heavier mass is only rough, and the interpolation's noise can make it far too light.", "These masses can depend strongly on the U, and with the same U two codes differed by a quarter in one of our tests. Real carriers in such a crystal may hop as small polarons, which are left out.", "The remaining notes are on the crystal's structure and ground state.", "In our tests on oxides, the gap in r²SCAN with a U missed measured ones by 0.5 eV on average, and was about as often too wide as too narrow.", "r²SCAN+U can choose the wrong magnetic order, or give one to a crystal that really has none."], "caution": "Some of these results are doubtful; see the notes after them.", "values": {"electron_mass_mₑ": 8.4, "electron_masses_by_direction_mₑ": {"in the ab plane": "over 50", "along c": 3.0}, "electron_density_of_states_mass_mₑ": 6.6, "effective_density_of_conduction_states_at_300_K_per_cm3": 4.3e+20, "conduction_bottom_at": "M", "distance_to_the_next_conduction_band_of_its_spin_eV": 0.08, "distance_to_the_conduction_bottom_of_the_other_spin_eV": 0.16, "hole_mass_mₑ": 4.7, "hole_masses_by_direction_mₑ": {"in the ab plane": 5.2, "along c": 4.0}, "hole_density_of_states_mass_mₑ": 2.5, "effective_density_of_valence_states_at_300_K_per_cm3": 9.8e+19, "valence_top_at": "L", "distance_to_the_next_valence_band_of_its_spin_eV": 0.15, "distance_to_the_valence_top_of_the_other_spin_eV": 0.19}, "structure": {"cell": {"a": 8.329, "c": 5.166}, "sites": [["Sr", "3e", 0.4323, 0, 0], ["Fe", "3f", 0.7515, 0, 0.5], ["Sb", "1a", 0, 0, 0], ["Si", "2d", "1/3", "2/3", 0.4627], ["O", "2d", "1/3", "2/3", 0.7726], ["O", "6g", 0.0888, 0.2201, 0.7731], ["O", "6g", 0.1679, 0.6932, 0.3315]], "relaxed_in": "r²SCAN+U (U = 2.5 eV on Fe)", "starting_structure": "a calculated one from the Materials Cloud three-dimensional crystals database, as copied in the data set Massive Atomic Diversity"}, "ground_state": {"method": "r²SCAN+U", "program": "dft", "energy_above_hull_meV_per_atom": 0, "magnetic_order": "ferrimagnetic", "kind_of_order_is_decided_in_this_method": false}, "notes_on_the_results": {"notes": ["Electrons, whose edge lies at M: 80 mₑ in the ab plane and 3.03 along c, with a harmonic mean of 8.44. Their density-of-states mass, that of one band with both spins which would hold as many carriers as all their valleys do, is 6.65 mₑ. At the edge's own wavevector, the next band of its spin lies 0.18 eV higher. Among the states within 0.1 eV of the edge, that vertical distance falls to about 0.08 eV. The other spin's edge lies about 0.16 eV higher.", "HSE06 puts the conduction bottom at K, so the electrons' masses may differ from these.", "The remaining notes are on the crystal's structure and ground state.", "The magnetic order is undecided, since most of the net moment is that of Fe spins, alone or in chains or layers, on which the other spins' couplings largely cancel, and no order was obtained that differs only in that these alternate.", "A non-collinear magnetic order, of which none was calculated, is likely to be lower."], "on_the_method": {"known_error": "We have no test on magnets or on bands as narrow as its electrons' and holes', whose masses depend strongly on the functional and the U, and whose real carriers often hop as small polarons."}}, "run_times": {"this_property": ["r²SCAN+U single point with band energies, 4 runs (23 atoms, 288 k-points, spin-polarised): from 83 s (bands at 63 k-points) to 4.2 min (bands at 320 k-points) on 16 vCPUs (AMD EPYC), summing to 11 min.", "BoltzTraP2, band interpolation and Boltzmann transport (23 atoms, 15 bands, 288 irreducible k-points): 8 s on 4 vCPUs (AMD EPYC).", "Together these used 2.9 vCPU-hours."]}}